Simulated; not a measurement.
{"formula": "NaAgO", "space_group": "I4/mmm", "property": "lattice thermal conductivity", "of": {"temperature_K": 600}, "method": {"name": "the phonons' Boltzmann equation with three-phonon, four-phonon and isotope scattering, and wave-like tunnelling between branches, on forces from r²SCAN", "program": "The DFT code, phono3py 4.13 and FourPhonon 1.3, with our own scripts for the force constants", "known_error": "In our tests near 300 K, some in PBEsol, crystals that were too anharmonic for this method or had imaginary modes came out at 0.3 to 4 times the measured value."}, "notes": ["Wavevectors q are in the reciprocal axes of the conventional cell.", "The remaining notes are on the crystal's structure and ground state.", "r²SCAN puts Cu's and Ag's filled d levels too high, so such a compound's gap is typically 0.8 to 1.5 eV too narrow, and can close."], "caution": "Some of these results are doubtful; see the notes after them.", "structure": {"cell": {"a": 9.426, "c": 4.6}, "sites": [["Na", "8i", 0.3405, 0, 0], ["Ag", "8h", 0.3421, 0.3421, 0], ["O", "8j", 0.1903, 0.5, 0]], "relaxed_in": "r²SCAN", "starting_structure": "a measured one from the Crystallography Open Database"}, "values": {"conductivity_W_per_m_K": null}, "ground_state": {"method": "r²SCAN", "program": "dft", "energy_above_hull_meV_per_atom": 0, "magnetic_order": "none"}, "notes_on_the_results": {"notes": ["The conductivity isn't settled, since in displacements as large as thermal motion's at 600 K the cubic forces are 32.7% of the harmonic ones, and we trust force constants of the lattice at rest only up to 30%. Its phonons' widths are on average 5.0% of their frequencies. The fitted force constants give no imaginary phonon.", "The solution itself came to 2.25 W/(m K), as a mean over directions. That and the figures below may be far off, and count as no values. In our tests, crystals that were too anharmonic mostly came out at 0.4 to 0.9 times their measured conductivities, but CuI at 4 times. The force constants were fitted to the forces in 76 randomly displaced supercells, with Born charges found by perturbation theory with r²SCAN.", "By direction, the solution came to 2.14 W/(m K) in the plane of a and b, and 2.46 along c.", "The heat capacity is 2.34 MJ/(m³ K). In displacements as large as classical thermal motion's, the cubic forces are 33% of the harmonic ones. The strongest bonds set that figure, which says little of a loosely held atom. Over all the modes, most of which carry little heat, the phonons' widths are on average 5.0% of their frequencies, and would be 2.6% without four-phonon scattering. Four-phonon collisions make 25% of the scattering of those that carry the heat.", "Half of the heat is carried by phonons below 44 cm⁻¹, and nine tenths below 227, in a spectrum that reaches 556 and whose widest gap runs from 388 to 424. Half is carried by free paths of over 14 nm, in modes that hold 1.4% of the heat capacity. Half is carried by phonons that are faster than 1.9 km/s, and half by those that live longer than 7.1 ps. These medians follow whichever modes still carry the heat, so more scattering can raise them.", "By frequency, in steps of 50 cm⁻¹ from zero, the shares of the heat are 56, 20, 8, 5, 6 and 3%, with 3% above 300. By branch, counted from the lowest at each wavevector, the first 6 carry 31, 18, 16, 2, 0 and 0%, and the other 30 together 32%.", "These are the 8 modes with the largest shares of the heat on this mesh of 650 wavevectors, each with its number of equivalent wavevectors, its frequency, speed and lifetime, and their joint share: branch 1 at q = (1/5, 0, 0), ×4, 12 cm⁻¹, 1.7 km/s, 140 ps, 5.5%; branch 3 at q = (1/5, 0, 1/13), ×8, 34 cm⁻¹, 3.6 km/s, 17 ps, 4.5%; branch 3 at q = (1/5, 0, 0), ×4, 30 cm⁻¹, 4.1 km/s, 16 ps, 3.3%; branch 2 at q = (0, 0, 1/13), ×2, 9 cm⁻¹, 1.7 km/s, 190 ps, 2.4%; branch 1 at q = (0, 0, 1/13), ×2, 9 cm⁻¹, 1.7 km/s, 190 ps, 2.4%; branch 1 at q = (1/5, 1/5, 0), ×4, 17 cm⁻¹, 1.6 km/s, 78 ps, 2.0%; branch 2 at q = (1/5, 0, 1/13), ×8, 22 cm⁻¹, 2.5 km/s, 14 ps, 1.7%; branch 3 at q = (1/5, 1/5, 1/13), ×8, 45 cm⁻¹, 3.4 km/s, 7.7 ps, 1.6%. The modes nearest Γ also stand for the longer waves that the mesh misses, so their shares, and those of the lowest frequencies, depend on the mesh. The four-phonon rates are sampled at random, so the lifetime and share of a mode that is scattered mostly that way can be far off.", "It would be 40% higher without four-phonon scattering, the same with one isotope of each element, and 2% lower by relaxation times, which treat every collision as resisting the flow. Tunnelling between modes gives 10% of it, or 0.24 W/(m K), which is left out of the shares of the heat above. Our own correction for the longest sound waves, which phono3py's mesh samples poorly, gives 10% of the conductivity. In grains of 100 nm, whose walls scatter every phonon, it is 1.79 W/(m K), or 80% as much. That includes 0.24 W/(m K) of tunnelling, which was calculated again with the walls' scattering added to the modes' widths. Of the heat in those grains, tunnelling aside, half is carried below 54 cm⁻¹ and nine tenths below 238, and the lowest three branches carry 56%. With tunnelling, the conductivity within such a grain is 1.68 W/(m K) along a, 1.68 along b and 2.01 along c. Tunnelling isn't calculated again for the mean values without four-phonon scattering and with one isotope of each element, but is held at 0.24 W/(m K).", "By the fitted force constants, the lowest optical mode at Γ is 59 cm⁻¹, moving the atoms mostly along c, with 91% of its kinetic energy on Ag; and the lowest mode of the waves that double the cell, at q = (1/2, 1/2, 0), is 33 cm⁻¹, moving the atoms mostly along c, with 66% of its kinetic energy on Ag, 19% on Na and 15% on O. Under 40 cm⁻¹ the fit can be off by tens of cm⁻¹, and can hide a weak instability. A mode can be low because its atoms are heavy, so these shares needn't show which atom is held most loosely.", "At 600 K its phonons are strongly damped. Heat then also shifts their frequencies, which is left out, and can change the value by a third or more.", "A separate calculation of its harmonic spectrum, by frozen waves, found no imaginary mode at its own wavevectors."]}, "run_times": {"this_property": ["Drawing of randomly displaced supercells: 1 s on 4 vCPUs (AMD EPYC).", "r²SCAN single point, 66 runs: from 9 s (48 atoms, 2×2×2 k-mesh) to 38 s (60 atoms, 3×3×3 k-mesh) on 16 vCPUs, summing to 17 min.", "r²SCAN single point, 14 runs (36 atoms): from 13 s (2×2×2 k-mesh) to 28 s (12 k-points) on 4 vCPUs (AMD EPYC), summing to 5.0 min.", "r²SCAN DFPT permittivity and Born charges with their ground state (12 atoms, 81 k-points, further k-points of its own for the field's response): 12 s on 16 vCPUs (AMD EPYC).", "phono3py and FourPhonon, phonon Boltzmann transport with three-phonon scattering and randomly sampled four-phonon processes, after a fit of force constants to given forces (12 atoms, 650 three-phonon q-points): 4.2 min on 16 vCPUs (AMD EPYC).", "Together these used 5.9 vCPU-hours."]}}